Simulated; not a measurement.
{"formula": "BaCu6Te6S", "space_group": "P2", "property": "plasma frequency and Fermi velocity", "method": {"name": "r²SCAN", "program": "The DFT code and BoltzTraP2 26.3.1", "known_error": "In our tests on 28 metals, its plasma frequencies missed the measured ones by 13% in the median and were mostly too high, most of all in the magnets Fe and FeSn, at 1.7 and 2.6 times the measured."}, "notes": ["BoltzTraP2 interpolated the bands from 9504 irreducible k-points. The sums over the Fermi surface are at 300 K, without spin–orbit coupling. The plasma frequency is Drude's, unscreened. All electrons are taken to have one mean free path λ, which isn't calculated. Correlations that make electrons heavier are left out.", "The remaining notes are on the crystal's structure and ground state.", "r²SCAN puts Cu's and Ag's filled d levels too high, so such a compound's gap is typically 0.6 to 1.1 eV too narrow, and can close."], "caution": "Some of these results are doubtful; see the notes after them.", "values": {"plasma_frequency_eV": 0.43, "rms_fermi_velocity_1e5_m_per_s": 2.71, "resistivity_times_mean_free_path_1e-16_ohm_m2": 775, "lowest_plasma_frequency_eV": 0.3, "highest_plasma_frequency_eV": 0.52, "resistivity_times_mean_free_path_along_best_axis_1e-16_ohm_m2": 566, "resistivity_times_mean_free_path_along_worst_axis_1e-16_ohm_m2": null}, "structure": {"cell": {"a": 6.897, "b": 6.919, "c": 6.986, "beta": 90.81}, "sites": [["Ba", "1a", 0, 0, 0], ["Cu", "2e", 0.2928, 0.3095, 0.6936], ["Cu", "2e", 0.315, 0.3144, 0.3132], ["Cu", "2e", 0.3113, 0.6949, 0.6967], ["Te", "1c", 0.5, 0.206, 0], ["Te", "1c", 0.5, 0.798, 0], ["Te", "2e", 0.0079, 0.5026, 0.2035], ["Te", "2e", 0.206, 0.9989, 0.5015], ["S", "1d", 0.5, 0.5106, 0.5]], "relaxed_in": "r²SCAN", "starting_structure": "a calculated one from the Materials Project"}, "ground_state": {"method": "r²SCAN", "program": "dft", "energy_above_hull_meV_per_atom": 21, "magnetic_order": "none"}, "notes_on_the_results": {"notes": ["The plasma frequency is 0.52 eV at 18° from a, 0.44 at 18° from the normal to the ab plane and 0.30 along b, with a root mean square of 0.43. On their own k-mesh, these sums have 0.023 states per eV and atom at the Fermi level.", "The resistivity times λ is 566 × 10⁻¹⁶ Ω m² at 19° from [10−1], 722 at 18° from [101] and 1400 along b, with a harmonic mean of 775. A product of over 999 isn't given as a value, since it is only rough, and the k-mesh's noise can make it far too low.", "In this method it has few carriers, whose number rests on a slight overlap of the bands, so these figures are only rough."]}, "run_times": {"this_property": ["r²SCAN single point with band energies, 25 runs (14 atoms, 128 k-points): from 28 s (bands at 75 k-points) to 2.2 min (bands at 869 k-points) on 16 vCPUs, summing to 37 min.", "BoltzTraP2, band interpolation and Boltzmann transport, 4 runs (14 atoms, 5 bands): from 2 s (75 irreducible k-points) to 6 s (1,314 irreducible k-points) on 4 vCPUs (AMD EPYC), summing to 13 s.", "BoltzTraP2, band interpolation and Boltzmann transport, 2 runs (14 atoms, 5 bands): 31 s (3,477 irreducible k-points) and 4.2 min (9,504 irreducible k-points) on 32 vCPUs (AMD EPYC).", "Together these used 13 vCPU-hours."]}}